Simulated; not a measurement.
{"formula": "LaScZn3", "space_group": "Cmcm", "property": "orbital make-up of the electronic states", "method": {"name": "r²SCAN, with Löwdin's projections of the states", "program": "our DFT code", "known_error": "In our tests on 61 crystals, our DFT code and VASP agreed within 0.05 eV on a centre and 1 point on a share nine times in ten, but another choice of orbitals often changes a share by 10 to 60% of itself, and typically moves a centre by 0.1 eV, or by 0.3 for an early metal's d and 0.7 for a metal's p."}, "notes": ["Our DFT code projects the states on free atoms' orbitals, made orthogonal by Löwdin's method, and our own script averages over energy, so counts and shares are approximate.", "A shell's centre is the mean energy of the middle 80% of its filled states, over all its element's atoms, and its marks are the means around their 10% and 90% points. Its count includes its share of the bonds, so a formally empty shell has one too.", "In our tests against measurement (in arXiv:1505.05245 and arXiv:2007.11150), r²SCAN put the d states of Zn and Cd 1.6 to 3.2 eV too high.", "Energies are from the Fermi level, and states are counted down to −12 eV, or −17 for La 5d, Sc 3d and Zn 3d. A shell may have gaps between its marks, so its centre is a mean and needn't be a level. Weight in a distant band can pull a mark far out, and the centre too.", "Densities of states are of both spins, and are converged to about 5%, except beside narrow peaks and in dips. Those at the Fermi level are averaged over about 0.1 eV, so beside a steep edge they take in its tail.", "The rest of the states lies in shells that aren't named, such as most elements' outer s, or in no orbital, as between the atoms. Most metals' empty p shells aren't projected on, so their neighbours' counts and shares take in part of that weight.", "The d shells of La and Sc are wide enough to take in part of the neighbours' states, so their weight in the filled states and at the Fermi level can be too high.", "The f shell of La is empty in the free atom, so its count is mixed in from other states, and its weight in the filled states and at the Fermi level depends much on the projection."], "caution": "The crystal's structure or ground state is in some doubt; see the notes after the results.", "values": {"filled_shells": {"La 5d": {"electrons_per_atom": 3.0, "centre_eV": -1.96, "lower_mark_eV": -5.5, "upper_mark_eV": -0.3}, "La 4f": {"electrons_per_atom": 0.2, "centre_eV": -1.22, "lower_mark_eV": -4.8, "upper_mark_eV": -0.2}, "Sc 3d": {"electrons_per_atom": 2.0, "centre_eV": -1.27, "lower_mark_eV": -4.2, "upper_mark_eV": -0.2}, "Zn 3d": {"electrons_per_atom": 9.9, "centre_eV": -7.31, "lower_mark_eV": -7.6, "upper_mark_eV": -7.0}}, "states_at_the_fermi_level_per_eV_per_atom": 0.74, "mean_states_per_eV_per_atom_in_ranges_from_the_fermi_level": {"−1.5 to 0 eV": 0.65, "−0.3 to 0 eV": 0.66, "0 to 0.3 eV": 0.86, "0 to 1.5 eV": 0.73}, "shares_at_the_fermi_level_percent": {"La 5d": 32, "Sc 3d": 30, "La 4f": 4, "Zn 3d": 1, "the rest": 33}, "states_at_the_fermi_level_per_eV_per_atom_of_its_element": {"La 5d": 1.19, "La 4f": 0.14, "Sc 3d": 1.09, "Zn 3d": 0.012}}, "structure": {"cell": {"a": 3.512, "b": 26.777, "c": 4.489}, "sites": [["La", "4c", 0, 0.0774, 0.25], ["Sc", "4c", 0, 0.788, 0.25], ["Zn", "4c", 0, 0.3716, 0.25], ["Zn", "4c", 0, 0.4759, 0.25], ["Zn", "4c", 0, 0.6818, 0.25]], "relaxed_in": "r²SCAN", "starting_structure": "a calculated one from the Alexandria database"}, "ground_state": {"method": "r²SCAN", "program": "our DFT code", "energy_above_hull_meV_per_atom": 63, "magnetic_order": "ferromagnetic", "kind_of_order_is_decided_in_this_method": false}, "notes_on_the_results": {"notes": ["Within 1.5 eV of the Fermi level the density of states, per eV and atom and averaged over about 0.1 eV, is highest (0.87) at +0.20 eV. Within 1.5 eV of the Fermi level it is lowest (0.42) at −1.40 eV.", "The remaining notes are on the crystal's structure and ground state.", "The magnetic order is undecided, since a rougher run with opposed spins, which are slight within the atomic spheres, ended near or below parallel spins and wasn't followed up. DFT often gives a metal weak moments that the real one lacks, so this one's may not be real."]}, "run_times": {"this_property": ["Our DFT code, r²SCAN single point with density of states (10 atoms, 800 k-points, 5,415-point k-mesh for the density of states, spin-polarised): 3.0 min on 16 vCPUs (AMD EPYC)."]}}